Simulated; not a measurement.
{"formula": "La3Co2Ga4", "space_group": "C2/m", "property": "electric field gradients and quadrupole couplings", "method": {"name": "r²SCAN", "program": "dft", "known_error": "In our tests on 74 crystals, none a known magnet or with a U, 83 quadrupole couplings lay typically 10% from the measured ones, but small ones can be far off, and in four salts with nearly degenerate d orbitals Fe's Mössbauer splittings were mostly 1.6 to 3 times too large."}, "notes": ["The gradients are for atoms at rest. Vzz is the tensor's principal value of largest size. A coupling is the size of eQVzz/h, for the isotope's tabulated quadrupole moment Q (Stone, IAEA, INDC(NDS)-0833, 2021). A site's number counts its element's sites in the structure's order.", "The gradients are those of the magnetic state, whose order, uneven filling of the orbitals or slight distortion can give a site a gradient or an asymmetry that the structure's symmetry forbids. Where it makes a site's atoms differ, the largest is given. An NQR line leaves out the hyperfine field of that order, which would split it.", "The remaining notes are on the crystal's structure and ground state.", "r²SCAN puts the magnetic metals Cr, Fe and Co too low in energy beside many of their compounds, so one that has been made can seem unstable, most of all where that element is among its competing phases.", "r²SCAN can give a metal moments that are too large, or that the real one lacks, and can choose the wrong order."], "caution": "Some of these results are doubtful; see the notes after them.", "values": {"sites": {"La1": {"Vzz_1e21_V_per_m2": 10.1, "asymmetry": 0.4, "isotope": "139La", "quadrupole_coupling_size_MHz": 50.3, "highest_NQR_line_MHz": 10.6}, "La2": {"Vzz_1e21_V_per_m2": 6.77, "asymmetry": 0.2, "isotope": "139La", "quadrupole_coupling_size_MHz": 33.7, "highest_NQR_line_MHz": 7.19}, "Co": {"Vzz_1e21_V_per_m2": 3.86, "asymmetry": 0.27, "isotope": "59Co", "quadrupole_coupling_size_MHz": 39.2, "highest_NQR_line_MHz": 8.33}, "Ga1": {"Vzz_1e21_V_per_m2": -5.41, "asymmetry": 0.93, "Vzz_axis": "along b", "isotope": "69Ga", "quadrupole_coupling_size_MHz": 22.4, "highest_NQR_line_MHz": 12.7}, "Ga2": {"Vzz_1e21_V_per_m2": -5.34, "asymmetry": 0.84, "Vzz_axis": "at 41° to its shortest bond (to Co)", "isotope": "69Ga", "quadrupole_coupling_size_MHz": 22.1, "highest_NQR_line_MHz": 12.3}}}, "structure": {"cell": {"a": 10.494, "b": 4.52, "c": 8.365, "beta": 99.58}, "sites": [["La", "2a", 0, 0, 0], ["La", "4i", 0.3883, 0, 0.3024], ["Co", "4i", 0.3077, 0, 0.6294], ["Ga", "4i", 0.1108, 0, 0.4167], ["Ga", "4i", 0.2831, 0, 0.912]], "relaxed_in": "r²SCAN", "starting_structure": "a calculated one from the Alexandria database"}, "ground_state": {"method": "r²SCAN", "program": "dft", "energy_above_hull_meV_per_atom": 97, "magnetic_order": "antiferromagnetic"}, "notes_on_the_results": {"notes": ["By Löwdin's projections, Ga1's p orbital along the axis of Vzz holds 0.85 electrons, and the two across it 0.77 each on average; Ga2's p orbital along the axis of Vzz holds 0.84 electrons, and the two across it 0.74 each on average. These counts move charge from anions to cations, so they compare only between sites with like neighbours, and to about 0.03 electron. In our tests an imbalance of under 0.2 electron followed the gradient poorly.", "At La1, La2 and Co, a coarser mesh of k-points may change the gradient by up to a quarter, or by 0.04 × 10²¹ V/m² where it is small.", "Where the asymmetry is near 1, Vzz's sign and axis say little.", "The remaining notes are on the crystal's structure and ground state.", "In its magnetic order, a distortion shifts atoms by up to 0.04 Å, which is averaged out in the structure that is given."]}, "run_times": {"this_property": ["r²SCAN single point with electric field gradients, 2 runs (18 atoms, spin-polarised): 4.8 min (240 k-points) and 9.6 min (528 k-points) on 16 vCPUs (AMD EPYC).", "r²SCAN single point (18 atoms, 240 k-points, spin-polarised): 4.3 min on 16 vCPUs (AMD EPYC).", "Together these used 5.0 vCPU-hours."]}}